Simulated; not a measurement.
{"formula": "Rb4Ge(P2Se6)2", "space_group": "Pca2_1", "property": "the band gap in the modified Becke–Johnson potential, a semilocal stand-in for a hybrid", "method": {"name": "the mBJ potential, starting from the crystal as relaxed in r²SCAN+rVV10", "program": "VASP 6.6.1", "run_in": "mBJ", "in_general": "Tran and Blaha's potential (2009) is made for gaps. It is self-consistent on the ground state's structure and magnetic order, without spin–orbit coupling. In our tests against measured gaps, it erred by 0.2 eV without bias for 29 common s–p semiconductors, where r²SCAN was 0.55 too low. mBJ averaged 0.7 too low for wide-gap insulators, 0.4 for empty d shells and 1.3 for copper(I). Open d shells can be far off. VASP gives the potential and its levels, and our own scripts find the band edges.", "caveats": ["The authors of mBJ fitted its two parameters to the measured band gaps of 23 solids, and this crystal may have been among them."]}, "values": {"band_gap_in_mBJ_in_eV": 1.98, "excess_of_the_least_direct_gap_over_the_band_gap_in_mBJ_in_eV": 0}, "structure": {"cell": {"a": 14.108, "b": 7.304, "c": 24.288}, "sites": [["Rb", "4a", 0.0272, 0.2055, 0], ["Rb", "4a", 0.1218, 0.3158, 0.4004], ["Rb", "4a", 0.1632, 0.6947, 0.1292], ["Rb", "4a", 0.1789, 0.6843, 0.7735], ["Ge", "4a", 0.0829, 0.1524, 0.6938], ["P", "4a", 0.0486, 0.7529, 0.3063], ["P", "4a", 0.0981, 0.1924, 0.8422], ["P", "4a", 0.1094, 0.3597, 0.5617], ["P", "4a", 0.2139, 0.1284, 0.5757], ["Se", "4a", 0.0153, 0.7312, 0.0193], ["Se", "4a", 0.0547, 0.9685, 0.237], ["Se", "4a", 0.0598, 0.4866, 0.2687], ["Se", "4a", 0.0701, 0.4455, 0.6505], ["Se", "4a", 0.0951, 0.9327, 0.8819], ["Se", "4a", 0.1164, 0.9285, 0.6259], ["Se", "4a", 0.1347, 0.4289, 0.8898], ["Se", "4a", 0.1489, 0.8207, 0.3684], ["Se", "4a", 0.1721, 0.2138, 0.1284], ["Se", "4a", 0.1872, 0.5803, 0.5251], ["Se", "4a", 0.1975, 0.1891, 0.7648], ["Se", "4a", 0.246, 0.0159, 0.4974]], "relaxed_in": "r²SCAN+rVV10", "starting_structure": "a measured one from the Crystallography Open Database"}, "notes_on_the_results": {"notes": ["Band gap in mBJ, by VASP, on the structure that r²SCAN+rVV10 gave: 1.98 eV, direct, at Γ.", "The potential's strength c, which follows from the cell's mean of |∇ρ|/ρ, is 1.27. Becke and Johnson's own potential has c = 1.", "Band gap in r²SCAN+rVV10 itself, by our DFT code in the ground state: 1.68 eV, direct, at a point near k = (0, 0.25, 0). Here k is in the reciprocal axes of the conventional cell."]}, "run_times": {"this_calculation": ["VASP, mBJ ground state and band-edge search (84 atoms, 6 k-points): 2.4 h on 60 vCPUs (AMD EPYC)."]}}